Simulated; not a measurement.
{"formula": "Co2TiAl", "space_group": "Fm-3m", "property": "vacancy", "of": {"defect": "Co vacancy", "charge": 0}, "method": {"name": "r²SCAN supercell, relaxed in a fixed cell", "program": "dft", "known_error": "In 25 pure metals the vacancy's energy was 0.3 eV from the measured one on average and up to 1.1 eV off; no alloy or metallic compound was checked, and of magnetic compounds only two oxides, whose O vacancies were 0.3 and 0.9 eV too high."}, "notes": ["It is in an antiferromagnetic supercell of 64 atoms that repeats every 10.1 Å.", "In the compound the chemical potential of Co is at most its element's, and wherever it is lower, the vacancy costs less by as much.", "The remaining notes are on the crystal's structure and ground state.", "r²SCAN can give a metal moments that are too large, or that the real one lacks, and can choose the wrong order."], "caution": "The crystal's structure or ground state is in some doubt; see the notes after the results.", "values": {"formation_energy_with_its_atom_put_in_its_element_eV": 1.51, "the_same_with_no_atom_moved_eV": 1.78, "element_as": "ferromagnetic fcc Co (space group Fm-3m, lower in r²SCAN than its usual form)", "change_of_net_moment_muB": 1.8}, "structure": {"cell": {"a": 5.82}, "sites": [["Co", "8c", 0.25, 0.25, 0.25], ["Ti", "4a", 0, 0, 0], ["Al", "4b", 0.5, 0.5, 0.5]], "relaxed_in": "r²SCAN", "starting_structure": "a calculated one from the Materials Project"}, "ground_state": {"method": "r²SCAN", "program": "dft", "energy_above_hull_meV_per_atom": 0, "magnetic_order": "antiferromagnetic"}, "notes_on_the_results": {"notes": ["Relaxing moves the nearest atoms: 4 Ti by 0.11 Å inwards; 4 Al by under 0.01 Å; 6 Co by 0.04 Å outwards.", "A learned potential (PET-OMat) gave DFT its first guess, and found no other low minimum by pushing the atoms around this vacancy.", "The remaining notes are on the crystal's structure and ground state.", "In its magnetic order, a distortion strains the crystal by up to 2.2%, which is averaged out in the structure that is given."]}, "run_times": {"this_property": ["The learned potential PET-OMat, relaxations of a supercell with a vacancy (63 atoms, 1 defect position): 31 s on 16 vCPUs (AMD EPYC).", "r²SCAN relaxation in a fixed cell, 2 runs (3×3×3 k-mesh, spin-polarised, 4 steps): 71 s (64 atoms) and 81 s (63 atoms) on 16 vCPUs (AMD EPYC).", "r²SCAN single point, 3 runs (spin-polarised): from 9 s (8 atoms, 216 k-points) to 2.0 min (63 atoms, 3×3×3 k-mesh) on 4 vCPUs (Intel Xeon 6975P-C), summing to 2.6 min.", "r²SCAN single point (63 atoms, 192 k-points, spin-polarised): 4.6 min on 16 vCPUs (AMD EPYC).", "Together these used 2.2 vCPU-hours.", "Its runs, timed or not, include those on the perfect crystal, but not any shared ones behind its element's energy."]}}